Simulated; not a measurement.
{"formula": "SrCa2Ag2", "space_group": "I4/mmm", "property": "plasma frequency and Fermi velocity", "method": {"name": "r²SCAN", "program": "The DFT code and BoltzTraP2 26.3.1", "known_error": "In our tests on 28 metals, its plasma frequencies missed the measured ones by 13% in the median and were mostly too high, most of all in the magnets Fe and FeSn, at 1.7 and 2.6 times the measured."}, "notes": ["BoltzTraP2 interpolated the bands from 153 irreducible k-points. The sums over the Fermi surface are at 300 K, without spin–orbit coupling. The plasma frequency is Drude's, unscreened. All electrons are taken to have one mean free path λ, which isn't calculated. Correlations that make electrons heavier are left out."], "structure": {"cell": {"a": 4.868, "c": 13.432}, "sites": [["Sr", "2a", 0, 0, 0], ["Ca", "4d", 0, 0.5, 0.25], ["Ag", "4e", 0, 0, 0.3973]], "relaxed_in": "r²SCAN", "starting_structure": "a calculated one from the Alexandria database"}, "values": {"plasma_frequency_eV": 3.72, "rms_fermi_velocity_1e5_m_per_s": 5.23, "resistivity_times_mean_free_path_1e-16_ohm_m2": 19.5, "lowest_plasma_frequency_eV": 3.51, "highest_plasma_frequency_eV": 4.11, "resistivity_times_mean_free_path_along_best_axis_1e-16_ohm_m2": 17.1, "resistivity_times_mean_free_path_along_worst_axis_1e-16_ohm_m2": 21.0}, "ground_state": {"method": "r²SCAN", "program": "dft", "energy_above_hull_meV_per_atom": 83, "magnetic_order": "none"}, "notes_on_the_results": {"notes": ["The plasma frequency is 3.51 eV in the ab plane and 4.11 along c, with a root mean square of 3.72. On their own k-mesh, these sums have 0.62 states per eV and atom at the Fermi level.", "The resistivity times λ is 21.0 × 10⁻¹⁶ Ω m² in the ab plane and 17.1 along c, with a harmonic mean of 19.5."]}, "run_times": {"this_property": ["r²SCAN single point with band energies, 2 runs (5 atoms, 256 k-points): 16 s (bands at 60 k-points) and 31 s (bands at 153 k-points) on 4 vCPUs (Intel Xeon).", "r²SCAN single point with band energies (5 atoms, 256 k-points, bands at 320 k-points): 7 s on 16 vCPUs (AMD EPYC).", "BoltzTraP2, band interpolation and Boltzmann transport, 2 runs (5 atoms, 5 bands): 4 s (60 irreducible k-points) and 4 s (153 irreducible k-points) on 4 vCPUs (AMD EPYC).", "Together these used 5.5 vCPU-minutes."]}}